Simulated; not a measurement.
{"formula": "Cu2InAlSe4", "space_group": "I-42m", "property": "lattice thermal conductivity", "of": {"temperature_K": 300}, "method": {"name": "the phonons' Boltzmann equation with three-phonon, four-phonon and isotope scattering, and wave-like tunnelling between branches, on forces from r²SCAN", "program": "The DFT code, phono3py 4.13 and FourPhonon 1.3, with our own scripts for the force constants", "known_error": "In our test of r²SCAN near 300 K on 44 crystals that are bonded in three dimensions, it lay typically 13% above single crystals' measured values and 50% above polycrystals', and one in ten was off by a factor of 2."}, "notes": ["In and Al are ordered here on sites with like surroundings, over which a real sample may mix them at random. The conductivity is the ordered model's. Scattering by disorder is left out, so the disordered alloy's may be several times lower, above all where it mixes unlike masses.", "The conductivity is a mean over directions, for the perfect lattice as it is at 0 K, whether or not that survives to this temperature.", "The force constants were fitted to the forces in 140 randomly displaced supercells, with Born charges found by perturbation theory with r²SCAN.", "The strongest bonds set the cubic forces' share, which says little of a loosely held atom.", "The carriers' medians are weighted by the heat that each mode carries, and that of the free path needn't be the product of the other two. These medians follow whichever modes still carry the heat, so more scattering can raise them.", "Branches are counted from the lowest at each wavevector.", "The phonons' mesh has 1,210 wavevectors, and a listed mode's share of the heat is that of all its equivalent wavevectors together. The modes nearest Γ also stand for the longer waves that the mesh misses, so their shares, and those of the lowest frequencies, depend on the mesh. The four-phonon rates are sampled at random, so the lifetime and share of a mode that is scattered mostly that way can be far off.", "Tunnelling between branches is in the conductivity, and is left out of the shares of the heat and of the medians.", "The grains' walls are taken to scatter every phonon. The values by axis within one grain have the bulk crystal's tunnelling.", "Wavevectors q are in the reciprocal axes of the conventional cell.", "The remaining notes are on the crystal's structure and ground state.", "r²SCAN puts Cu's and Ag's filled d levels too high, so such a compound's gap is typically 0.6 to 1.1 eV too narrow, and can close."], "structure": {"cell": {"a": 5.694, "c": 11.354}, "sites": [["Cu", "4d", 0, 0.5, 0.25], ["In", "2a", 0, 0, 0], ["Al", "2b", 0, 0, 0.5], ["Se", "8i", 0.2341, 0.2341, 0.3673]], "relaxed_in": "r²SCAN", "starting_structure": "a calculated one from the Alexandria database"}, "values": {"conductivity_W_per_m_K": 5.7, "conductivity_by_axis_W_per_m_K": {"a": 5.8, "b": 5.8, "c": 5.4}, "isotopically_pure_conductivity_W_per_m_K": 5.7, "conductivity_in_100_nm_grains_W_per_m_K": 2.2, "conductivity_by_axis_within_one_100_nm_grain_W_per_m_K": {"a": 2.4, "b": 2.4, "c": 1.8}, "frequency_below_which_heat_is_carried_in_100_nm_grains_cm-1": {"50%": 43, "90%": 84}, "percent_of_heat_by_the_lowest_three_branches_in_100_nm_grains": 74, "lattice_thermal_diffusivity_mm2_per_s": 3.4, "isochoric_heat_capacity_MJ_per_m3_K": 1.69, "heat_carriers": {"median_free_path_nm": 230, "median_speed_km_per_s": 2.3, "median_lifetime_ps": 85, "percent_of_heat_capacity_that_carries_half_the_heat": 0.29}, "frequency_below_which_heat_is_carried_cm-1": {"50%": 25, "90%": 59}, "percent_of_heat_by_frequency_cm-1": {"0 to 20": 30, "20 to 30": 28, "30 to 40": 15, "40 to 50": 10, "50 to 60": 7, "60 to 70": 2, "70 to 80": 3, "over 80": 5}, "percent_of_heat_by_branch": {"1": 36, "2": 31, "3": 23, "4": 1, "5": 2, "6": 3, "7 to 24": 5}, "modes_that_carry_the_most_heat": [{"branch": 2, "at": "q = (1/11, 0, 0)", "equivalent_wavevectors": 4, "frequency_cm-1": 14, "speed_km_per_s": 2.6, "lifetime_ps": 420, "percent_of_heat": 6.4}, {"branch": 3, "at": "q = (1/11, 0, 0)", "equivalent_wavevectors": 4, "frequency_cm-1": 22, "speed_km_per_s": 4.0, "lifetime_ps": 170, "percent_of_heat": 6.4}, {"branch": 1, "at": "q = (1/11, 0, 0)", "equivalent_wavevectors": 4, "frequency_cm-1": 13, "speed_km_per_s": 2.5, "lifetime_ps": 400, "percent_of_heat": 5.8}, {"branch": 1, "at": "q = (1/11, 0, 1/5)", "equivalent_wavevectors": 8, "frequency_cm-1": 14, "speed_km_per_s": 1.8, "lifetime_ps": 330, "percent_of_heat": 4.5}, {"branch": 3, "at": "q = (1/11, 0, 1/5)", "equivalent_wavevectors": 8, "frequency_cm-1": 35, "speed_km_per_s": 4.2, "lifetime_ps": 53, "percent_of_heat": 4.0}, {"branch": 1, "at": "q = (0, 0, 1/5)", "equivalent_wavevectors": 2, "frequency_cm-1": 15, "speed_km_per_s": 2.5, "lifetime_ps": 420, "percent_of_heat": 3.5}, {"branch": 2, "at": "q = (0, 0, 1/5)", "equivalent_wavevectors": 2, "frequency_cm-1": 15, "speed_km_per_s": 2.5, "lifetime_ps": 420, "percent_of_heat": 3.5}, {"branch": 2, "at": "q = (1/11, 0, 1/5)", "equivalent_wavevectors": 8, "frequency_cm-1": 21, "speed_km_per_s": 2.5, "lifetime_ps": 120, "percent_of_heat": 3.4}], "heat_capacity_weighted_anharmonic_linewidth_percent_of_frequency": 2.4, "cubic_forces_at_classical_thermal_displacements_percent_of_harmonic": 21, "four_phonon_percent_of_heat_carrying_phonons_scattering": 17, "tunnelling_percent_of_conductivity": 2}, "ground_state": {"method": "r²SCAN", "program": "dft", "energy_above_hull_meV_per_atom": 5, "magnetic_order": "none"}, "notes_on_the_results": {"notes": ["The conductivity would be 21% higher without four-phonon scattering, and unchanged in the relaxation-time approximation.", "Our own correction for the longest sound waves, which phono3py's mesh samples poorly, gives 20% of the conductivity.", "Tunnelling isn't calculated again for the mean values without four-phonon scattering, with one isotope of each element and in grains, but is held at 0.10 W/(m K).", "By the fitted force constants, the lowest optical mode at Γ is 59 cm⁻¹, moving the atoms mostly perpendicular to c, with 36% of its kinetic energy on Se, 31% on Cu and 31% on In; and the lowest mode of the waves that double the cell, at q = (1/2, 1/2, 0), is 44 cm⁻¹, moving the atoms mostly perpendicular to c, with 54% of its kinetic energy on Cu and 46% on Se.", "A separate calculation of its harmonic spectrum, by frozen waves, found no imaginary mode at its own wavevectors."]}, "run_times": {"this_property": ["Drawing of randomly displaced supercells: 2 s on 4 vCPUs (AMD EPYC).", "r²SCAN single point, 144 runs: from 17 s (24 atoms, 32 k-points) to 79 s (40 atoms, 60 k-points) on 16 vCPUs (AMD EPYC), summing to 78 min.", "r²SCAN DFPT permittivity and Born charges with their ground state (8 atoms, 200 k-points, further k-points of its own for the field's response): 39 s on 16 vCPUs (AMD EPYC).", "phono3py and FourPhonon, phonon Boltzmann transport with three-phonon scattering and randomly sampled four-phonon processes, after a fit of force constants to given forces (8 atoms, 1,210 three-phonon q-points): 2.8 min on 16 vCPUs (AMD EPYC).", "Together these used 22 vCPU-hours."]}}